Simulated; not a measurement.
{"film": "amorphous In–Ga–Zn oxide (In:Ga:Zn = 5:1:3)", "defect": "one F in place of an O", "series": "F atoms in place of O in amorphous In–Ga–Zn oxide (In:Ga:Zn = 5:1:3), from site to site", "method": "Plane-wave PAW DFT in our DFT code, at the one k-point (¼, ¼, ¼) and at the film's own fixed lattice. r²SCAN found the structures, with the middle of a smooth cutoff at 330 eV in the searches and then at 540 eV. HSE06, DD-PBE0 and HISS are single points at those structures, at 510 eV. DD-PBE0 has 1/ε∞ = 0.255 of exact exchange, by the film's calculated ε∞, and HISS is a double range-separated hybrid. An even number of electrons was relaxed without spin, and then tested for a lower magnetic state in r²SCAN, but not in the hybrids. \"HSE06, relaxed\" is no single point, but has each structure converged again in HSE06. At each charge DFT relaxed starting structures about the site. Where a first round of those gave a form of the wanted sort, with an even number of electrons, a learned potential proposed more. The lowest form of that sort was taken, which needn't be the lowest in the cell. Where hops were searched, it then settled, step by step, into any lower minimum that it reaches with its charge kept, either over less than 0.2 eV or, if that minimum is no hop away, by a way no higher than its lowest hop. The film wasn't annealed about it. At +1 it's the ion F⁻ at the chosen O's site, or within 2.5 Å of it. At −1, r²SCAN searched for a form that traps two further electrons on metals, of which one lies within 4.2 Å of that site or of the ion. Where there is none, or the level (+1/−1) lies over the conduction edge, it's a shallow donor as far as this search shows, and any such trap is at most metastable. Its starts had the ion at or beside its site, so that form and level are for an ion that has had no time to diffuse away. Parting into a neutral vacancy and a distant ion is often lower, and is estimated apart, where both were calculated. That adds the vacancy's formation energy to that of the added ion that is its cell's lowest in r²SCAN, with no interaction or barrier. Charge 0 wasn't searched, since all three traps of one electron that we tested gave it to the band in a larger cell. A formation energy has the Fermi level at the same method's conduction edge, counts F from ½F₂ and O from ½O₂ at rest, and has Kumagai and Oba's correction for a charge's images. A level (q/q′) is the Fermi level at which those charges' lowest forms tie. Unless they say otherwise, levels are counted from the same method's conduction edge in the perfect cell, with its atoms at rest, so a positive one is in the band. The valence edge is that cell's highest filled level, and a level under it means that the holes would rather be in the band. Two charges' forms may lie at different places, and what is calculated from both then includes the energy of that move. The edges are from a 2×2×2 mesh through Γ. Electrons that spread over more than a quarter of the atoms are the band's, and give no value. Atoms' charges and spins, lengths and harmonic wavenumbers are r²SCAN's, the last with all but the defect's own atoms held. A free energy adds the ideal gases, those atoms' modes and an O₂'s spin states, less the chosen O's three modes for each O of the film that those atoms include or replace, and no other change in the film's vibrations or edges. To see whether the glass itself had relaxed, each of r²SCAN's forms was undone and relaxed, which can miss a gain. A form one hop away wasn't, and may include one. It's the end of a hop that was recorded, and others may end lower. In, Ga and Zn count as bonded to O, F or N within 2.65, 2.35 and 2.5 Å, and to Cl within 0.35 more. Two anions are bonded within 2.1 Å, or 2.3 with Cl. A metal's count of O leaves out an added O₂. Its bond to O is broken or made if it passes that length by 0.15 Å on both sides. Coordinates are in Å from the middle of the defect's anions, or from the O that has most of a lone hole, as are a form's distances to the chosen site and to other forms. The film's change leaves out any atom that is added or taken out, with its bonds.", "film's_making": "The film is modelled by 6 cubic, periodic and stoichiometric cells of 168 atoms, with no surface and no hydrogen of their own. A learned potential cooled each from a melt, at 10 K/ps from 1,900 to 700 K, at no pressure. 2 more of this film's cells were dropped for beginning to crystallise. r²SCAN relaxed the cells to zero pressure, though a cube keeps a shear stress of about 1 GPa, and aged them: it put a vacancy (neutral, and +2) or a proton at each O, or a hydride beside each metal atom, relaxed, undid that and relaxed again, and kept any form that was over 0.04 eV lower with no O–O or metal–metal bond. A wider search can still find lower ones. A sputtered or ALD film isn't made so, and its structure may differ.", "known_errors": "At 30 sites of ten such defects in three compositions, r²SCAN's search was repeated with up to twice the starts and other random shakes. Of their 55 forms, 51 kept their energy within 0.05 eV. The other four differed by 0.3 to 0.5 eV (20 to 35% of r²SCAN's mean gap), two each way, so a search can miss a lower form. The two that fell were among the five traps beside F or Cl, so the level (+1/−1) may well be too high, there by 0.15 eV. In cells four times as large, relaxed again in r²SCAN at the lower cutoff and with no new search, 55 formation energies moved by 0.13 eV, and 39 levels by 0.12 (root mean squares; both about 9% of that gap). Those of charged added O, of two holes and of two trapped electrons moved by up to 0.5. At the same structures, 16 r²SCAN levels differed in VASP by 0.04 eV, and 47 formation energies by 0.08 (root mean squares; 3 and 6% of that gap). From each method's conduction edge, 27 two-electron levels of added O, and of N, F or Cl in an O's place, lay on average 0.60 eV higher in r²SCAN than in the RPA with G₀W₀'s edge, and 0.42 higher in HSE06 (20 and 14% of G₀W₀'s gap). DD-PBE0's and HISS's differed from the RPA's by 2 and 4% of it (root mean squares).", "lab_check": "No energy or level of this defect in an amorphous film was compared with a measurement, so those and their trends with composition are unchecked. In crystals, the enthalpies of making ZnF₂ and GaF₃ from their metals' oxides and F₂, with O₂ given off, were compared with measured ones, at 298 K and with r²SCAN's harmonic modes. HSE06's were 2.5% off (0.05 eV for each F; a root mean square), within our bar of 0.2 eV, r²SCAN's and DD-PBE0's 3%, and HISS's 6%. In crystalline In₂O₃ and ZnO, r²SCAN's search found no form that traps further electrons. That agrees with measured films of In₂O₃ and (Mg,Zn)O, in which F is a shallow donor, though most of their F gives no carrier. HSE06's gap of amorphous InGaZnO₄ is 21% under measured ones, and DD-PBE0's and HISS's are 8 to 9% over.", "cell": {"atoms": "In40 Ga8 Zn24 O96", "side_Å": 13.02, "film's_density_g/cm³": 6.31}, "site": "cell 4, site 110 (In3Zn), an O that was chosen at random, apart from its cell's others", "that_O_in_the_perfect_film": {"its_metals_(and_how_many_O_each_has)": "Zn at 2.10 Å (4 O), In at 2.10 Å (5 O), In at 2.12 Å (5 O), In at 2.33 Å (6 O)", "Bader_charge_e": -1.31, "electron's_potential_energy_over_the_mean_at_O_eV": -0.1, "atoms_within_3.5_Å_of_it_xyz": "O 0.00 0.00 0.00; Zn 0.30 1.64 1.28; In -1.09 -1.01 1.49; In -0.79 0.55 -1.89; In 1.42 -1.55 -1.00; O 0.23 0.41 2.80; O 0.83 -0.48 -2.74; O -0.05 -3.02 -0.56; O 2.07 -2.19 0.90; O -0.08 2.67 -1.82; O 1.54 2.82 0.50; O -2.56 1.44 -1.43; O -1.58 2.52 1.41; O -2.63 -2.00 0.45; O -1.81 -1.33 -2.59; O -0.03 -2.51 2.43"}, "cell's_gap_eV": {"r²SCAN": 1.19, "HSE06": 2.26, "DD-PBE0": 3.0, "HISS": 3.17, "HSE06, relaxed": 2.32}, "calculated_static_permittivity_in_the_correction": 14.3, "charges": [{"charge": "+1", "starting_structures": "24", "it_is": "a fluoride ion", "its_anions": [{"atom": "F", "its_metals_(and_how_many_O_each_has)": "In at 2.17 Å (4 O), In at 2.21 Å (4 O), In at 2.52 Å (5 O)", "Bader_charge_e": -0.81}], "from_the_chosen_site_Å": 0.13, "film's_change": {"furthest_move": "Zn by 0.55 Å", "move_over_0.5_Å": "1 Zn", "bonds_made": "1 Zn–O"}, "atoms_within_3.5_Å_xyz": "F 0.00 0.00 0.00; In -1.03 -0.90 1.68; In -0.69 0.64 -2.00; In 1.62 -1.63 -1.04; Zn 0.43 2.08 1.74; O 0.96 -0.43 -2.62; O 0.30 0.48 2.82; O 0.07 -2.98 -0.54; O -2.41 1.46 -1.33; O -2.48 -1.84 0.51; O 2.17 -2.10 0.92; O 0.03 2.72 -1.80; O -1.69 -1.27 -2.56; O 1.64 2.89 0.56; O -1.52 2.63 1.50; O 0.09 -2.41 2.48", "its_own_atoms'_wavenumbers_cm⁻¹": [381, 223, 181], "formation_energy_eV": {"r²SCAN": -1.31, "HSE06": -1.1, "DD-PBE0": -0.78, "HISS": -0.75, "HSE06, relaxed": -1.06}, "of_which_the_images'_correction_in_r²SCAN_eV": 0.1, "to_add_for_a_free_energy_eV": {"against": "1 bar of F₂ and 0.2 bar of O₂", "100 °C": -0.07, "250 °C": -0.1, "400 °C": -0.13}}, {"charge": "−1", "starting_structures": "37, of which 27 shared their charge with a band, or had no bond to hold it", "it_is": "a fluoride ion, with two electrons trapped near it", "its_anions": [{"atom": "F", "its_metals_(and_how_many_O_each_has)": "In at 2.28 Å (5 O), In at 2.35 Å (4 O), In at 2.49 Å (6 O)", "Bader_charge_e": -0.82}], "trapped_electrons": {"of_the_highest_filled_level": "In with 4 O has 18% (and gains 0.56 e), In with 4 O has 18% (and gains 0.56 e)", "closest_of_those_metals": "In–In at 2.87 Å, against 3.73 in the perfect film"}, "from_the_chosen_site_Å": 2.18, "film's_change": {"furthest_move": "O by 1.05 Å", "move_over_0.5_Å": "3 O and 3 Zn", "bonds_broken": "2 In–O and 2 Zn–O", "bonds_made": "1 In–O and 3 Zn–O"}, "atoms_within_3.5_Å_xyz": "F 0.00 0.00 0.00; In -0.33 -1.36 -1.81; In -0.49 -0.59 2.22; In 2.09 -1.35 0.02; O 0.48 -2.60 -0.34; O 1.51 -1.00 2.20; O 1.62 -0.50 -2.38; O -1.79 -1.93 1.35; O -1.92 0.91 2.12; O -0.44 3.00 -0.19; O 3.00 0.48 -0.02; In -2.99 -0.46 0.42; Zn -1.75 2.43 0.97; In 2.51 1.41 -1.77; O -1.17 -0.10 -3.29", "its_own_atoms'_wavenumbers_cm⁻¹": [284, 231, 173], "trapped_electrons'_Kohn–Sham_level_from_the_conduction_edge_eV": {"r²SCAN": -0.47, "HSE06": -1.1, "DD-PBE0": -1.79, "HISS": -1.67, "HSE06, relaxed": -1.17}, "formation_energy_eV": {"r²SCAN": 0.72, "HSE06": 0.51, "DD-PBE0": 0.19, "HISS": 0.25, "HSE06, relaxed": 0.48}, "of_which_the_images'_correction_in_r²SCAN_eV": 0.08, "to_add_for_a_free_energy_eV": {"against": "1 bar of F₂ and 0.2 bar of O₂"}}], "between_the_charges'_forms_in_r²SCAN_Å": {"+1 and −1": 2.3}, "levels_from_the_conduction_edge_eV": {"(+1/−1)": {"r²SCAN": 1.01, "HSE06": 0.81, "DD-PBE0": 0.48, "HISS": 0.5, "HSE06, relaxed": 0.77}}, "stablest_of_these_charges_at_the_conduction_edge,_before_any_hop": {"r²SCAN": "+1", "HSE06": "+1", "DD-PBE0": "+1", "HISS": "+1", "HSE06, relaxed": "+1"}, "those_methods_agree_on_it": true, "formation_energy_of_this_site's_bare_vacancy,_before_any_settling_elsewhere,_by_charge_eV": {"+2": {"r²SCAN": 2.51, "HSE06": 2.79, "DD-PBE0": 3.47, "HISS": 4.03, "HSE06, relaxed": 2.81}, "0": {"r²SCAN": 3.52, "HSE06": 3.23, "DD-PBE0": 3.25, "HISS": 3.57, "HSE06, relaxed": 3.22}}, "energy_of_filling_it_from_½F₂,_with_electrons_at_the_conduction_edge_eV": {"from charge 0 to +1": {"r²SCAN": -4.83, "HSE06": -4.33, "DD-PBE0": -4.02, "HISS": -4.32, "HSE06, relaxed": -4.29}, "from charge +2 to +1": {"r²SCAN": -3.82, "HSE06": -3.89, "DD-PBE0": -4.25, "HISS": -4.77, "HSE06, relaxed": -3.87}}, "if_it_parts_into_that_vacancy_and_a_distant_ion": {"added_ions_compared_in_this_cell": 2, "formation_energy_of_the_lowest_at_−1_eV": {"r²SCAN": -2.86, "HSE06": -2.83, "DD-PBE0": -3.19, "HISS": -3.62, "HSE06, relaxed": -2.86}, "its_sum_with_the_neutral_vacancy's_eV": {"r²SCAN": 0.67, "HSE06": 0.39, "DD-PBE0": 0.06, "HISS": -0.05, "HSE06, relaxed": 0.36}, "that_sum_over_the_searched_form_at_−1_eV": {"r²SCAN": -0.05, "HSE06": -0.12, "DD-PBE0": -0.13, "HISS": -0.29, "HSE06, relaxed": -0.11}, "level_(+1/−1)_with_that_sum,_from_the_conduction_edge_eV": {"r²SCAN": 0.99, "HSE06": 0.75, "DD-PBE0": 0.42, "HISS": 0.35, "HSE06, relaxed": 0.71}}, "notes": ["At charge −1, in r²SCAN, the highest filled level lies within 0.55 eV of the conduction edge, so in a larger cell the band may take its electrons.", "At charge −1 the ion lies 2.2 Å from its site, so that form may be better seen as an added ion near a neutral vacancy.", "In r²SCAN, HSE06, DD-PBE0, HISS and relaxed HSE06 it's a shallow donor here, unless the ion can leave its site behind, and this form at −1 is at most metastable."], "note_on_the_runs": "A run of rough relaxations has up to four, with the time of all and the steps of the longest.", "run_times": ["rough r²SCAN relaxations of a search, in our DFT code, 27 runs (168 atoms): 110 to 1,596 s each on 4 vCPUs (AMD EPYC, Intel Xeon).", "relaxations with a learned potential, and not DFT (168 atoms): 6 s on one shared H100.", "r²SCAN relaxation and single point, in our DFT code, 3 runs (168 atoms): 219 to 512 s each on 8 vCPUs (AMD EPYC, Intel Xeon).", "single points in HSE06, DD-PBE0, HISS, with the search for lower states, in our DFT code (168 atoms): 1,656 s on 16 vCPUs (AMD EPYC).", "HSE06 relaxation and single point, in our DFT code (168 atoms): 1,066 s on 16 vCPUs (AMD EPYC).", "r²SCAN force constants by finite differences, in our DFT code, 3 runs (168 atoms): 161 to 228 s each on 8 vCPUs (AMD EPYC).", "single points in HSE06, DD-PBE0, HISS, with the search for lower states, in our DFT code (168 atoms): 60 s on one H100.", "HSE06 relaxation and single point, in our DFT code (168 atoms): 45 s on one H100.", "the molecule F₂ in each method, with its modes, in our DFT code (2 atoms): 210 s on 8 vCPUs (AMD EPYC 9755).", "the molecule O₂ in each method, in our DFT code (2 atoms): 43 s on one H200.", "rough r²SCAN relaxations of a search, in our DFT code (168 atoms): 12 s on one H200.", "r²SCAN relaxation and single point, in our DFT code (168 atoms): 15 s on one H200.", "single points in HSE06, DD-PBE0, HISS, with the search for lower states, in our DFT code (168 atoms): 44 s on one H200.", "HSE06 relaxation and single point, in our DFT code (168 atoms): 25 s on one H200.", "single points in r²SCAN, HSE06, DD-PBE0, HISS, with the search for lower states, in our DFT code (168 atoms): 146 s on one H200.", "single points in HSE06, with the search for lower states, in our DFT code (168 atoms): 41 s on one H200."]}